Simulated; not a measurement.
{"formula": "Ag6SiO4(SeO4)", "space_group": "I4_1/amd", "property": "point defect", "of": {"defect": "Ag vacancy", "site": ["Ag", "8e", 0, 0.25, 0.111]}, "method": {"name": "HSE06 supercell at one k-point, with the atoms held where r²SCAN left them after a search in PBEsol, and corrected for its size", "program": "VASP 6.6.1, with our DFT code for the band gap and the permittivities, and pydefect 0.10.1 for the correction", "known_error": "This sort of defect wasn't checked systematically, but donors' levels deeper than 0.1 eV were 0.3 eV from measured ones on average, and anion vacancies' 0.5 eV; those tests had no host whose gap r²SCAN closes."}, "notes": ["Charges from +1 to −1 were calculated, in a supercell of 64 atoms whose images lie 9.9 Å apart. There, at one mean-value k-point, away from Γ, VASP relaxed 14 defect structures with PBEsol, and then, with r²SCAN, the best at each charge that the defect held. A relaxation stops, often at its first step in the second functional, once it is predicted to gain under 4 meV more in the first or 8 meV in the second, and that gain is counted. One that runs out of steps may have up to 50 meV left. The size correction (after Kumagai and Oba) uses a static permittivity of 8.2 to 9.0 by axis, from our DFT code's perturbation theory with r²SCAN. That functional gives this crystal next to no gap, so the permittivity is a rough one, from a coarse k-mesh that avoids the points of high symmetry. Of two sites it is on the one that is lowest at a charge of −1, by 0.29 eV in PBEsol. Its other charges were started only there, and on another site its levels may differ.", "The remaining notes are on the crystal's structure and ground state.", "r²SCAN puts Cu's and Ag's filled d levels too high, so such a compound's gap is typically 0.8 to 1.5 eV too narrow, and can close."], "caution": "Some of these results are doubtful; see the notes after them.", "values": {"host_band_gap_eV": 0.81, "stable_charges": [0, -1], "transition_levels": [{"charges": "0/-1", "above_valence_band_eV": null, "below_conduction_band_eV": null}]}, "structure": {"origin_choice": 2, "cell": {"a": 7.024, "c": 18.122}, "sites": [["Ag", "8e", 0, 0.25, 0.111], ["Ag", "16f", 0.2022, 0, 0], ["Si", "4a", 0, 0.75, 0.125], ["Se", "4b", 0, 0.25, 0.375], ["O", "16h", 0, 0.057, 0.4268], ["O", "16h", 0, 0.0577, 0.8231]], "relaxed_in": "r²SCAN", "starting_structure": "a guess, made by putting other elements into another crystal's structure, and relaxing or resizing it with learned potentials"}, "ground_state": {"method": "r²SCAN", "program": "our DFT code", "energy_above_hull_meV_per_atom": 0, "magnetic_order": "none"}, "notes_on_the_results": {"notes": ["VASP then ran HSE06 on two of the defect's structures and on the perfect cell, with the atoms held. Those are the states that were stable in r²SCAN or might become so, and the hybrid hasn't tested any other charge. The valence-band top is the perfect cell's highest level, moved by r²SCAN's step from its k-point to the true top, and the gap of 0.8 eV is HSE06's by our DFT code.", "A carrier is widely spread in the hybrid. In so small a cell its exchange with itself and the size correction then make its level too deep, so that isn't settled. In our tests such acceptors came out 0.15 to 0.35 eV deeper than measured.", "As the Fermi level rises through the gap, the defect's charge goes from 0 to −1. (0/−1) isn't settled, and came out 0.25 eV above the valence-band top and 0.56 eV below the conduction-band bottom. No positive state was found to be stable in the gap.", "Counting from the valence-band top, the study from r²SCAN's energies, in the same gap, has (0/−1) at 0.06 eV.", "At a charge of −1, its 4 nearest O (at first 2.47 Å away) move about 0.15 Å outwards. At a charge of 0, with one unpaired electron, its 4 nearest O (at first 2.47 Å away) move about 0.15 Å outwards.", "At a charge of 0 a carrier has a wide orbital, which in so small a cell gains up to 0.15 eV too much by exchange with itself, so it may be bound that much less.", "In r²SCAN the crystal's bands meet or nearly do, so its step to the valence-band top is rough."]}, "run_times": {"this_property": ["Our DFT code, r²SCAN single point (32 atoms, 32 k-points): 19 s on 4 vCPUs (AMD EPYC).", "Our DFT code, HSE06 single point, 2 runs (32 atoms, 32 k-points): 2.8 to 3.0 min each on 16 vCPUs (AMD EPYC).", "Our DFT code, HSE06 single point with band energies (32 atoms, 32 k-points, bands at 3 k-points): 2.7 min on 32 vCPUs (AMD EPYC).", "Our DFT code, r²SCAN single point with band energies (32 atoms, 75 k-points, bands at 4 k-points): 11 s on 16 vCPUs (AMD EPYC).", "Our DFT code, r²SCAN DFPT permittivity and Born charges with their ground state (32 atoms, 3×3×3 k-mesh): 12 min on 16 vCPUs (AMD EPYC).", "Our DFT code, r²SCAN DFPT Γ-point phonons with their ground state (32 atoms, 3×3×3 k-mesh): 43 min on 16 vCPUs (AMD EPYC).", "pydefect, finite-size charge corrections, 15 runs: 2 to 3 s each on 4 vCPUs (AMD EPYC), summing to 31 s.", "Its runs, timed or not, include those on the perfect crystal, and the semilocal search for the defect's structures."]}}